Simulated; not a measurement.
{"formula": "Sr6BiFe(BO3)6", "space_group": "R-3", "property": "infrared spectrum", "method": {"name": "r²SCAN+U (U = 2.5 eV on Fe), from the harmonic vibrations at Γ and the Born charges, with those charges from Berry phases, and with the electronic permittivity in HSE06", "program": "dft", "known_error": "In our tests of r²SCAN on 200 measured infrared and Raman lines of 41 crystals, half of the frequencies were within 1.6% and nine in ten within 7%, soft ones worst, but no intensity was compared with a measurement; none of those tests was on a magnet."}, "notes": ["In our tests HSE06's electronic permittivity was 5% below the measured one in MnO, and 7 to 25% below PBEsol+U's in four oxides.", "By symmetry, the optical modes are 15Ag + 15Eg, seen in Raman spectra alone; and 16Au + 16Eu, seen in infrared spectra alone.", "Only a few kinds of bond are examined in naming a mode's motion, so it may also stretch others.", "The lines are at their harmonic, transverse frequencies. Stability away from Γ wasn't calculated. Intensities are areas, averaged over directions and for a mole of the formula as it's written. A relative one has the largest as 100, and is null where symmetry forbids the line. Brackets give the direction of the field that is absorbed. Only the main shares of the kinetic energy are given.", "The values leave out spin–orbit coupling.", "The remaining notes are on the crystal's structure and ground state.", "In our tests on oxides, the gap in r²SCAN with a U missed measured ones by 0.5 eV on average, and was about as often too wide as too narrow.", "r²SCAN+U can choose the wrong magnetic order, or give one to a crystal that really has none."], "caution": "The crystal's structure or ground state is in some doubt; see the notes after the results.", "structure": {"cell": {"a": 12.272, "c": 9.237}, "sites": [["Sr", "18f", 0.0428, 0.4706, 0.3056], ["Bi", "3a", 0, 0, 0], ["Fe", "3b", 0, 0, 0.5], ["B", "18f", 0.0573, 0.1951, 0.2435], ["O", "18f", 0.004, 0.2613, 0.1915], ["O", "18f", 0.0349, 0.8678, 0.156], ["O", "18f", 0.0433, 0.1588, 0.3876]], "relaxed_in": "r²SCAN+U (U = 2.5 eV on Fe)", "starting_structure": "a calculated one from the Materials Cloud three-dimensional crystals database, as copied in the data set Massive Atomic Diversity"}, "values": {"infrared_active_lines": 32, "strongest_line_cm-1": 1175, "its_intensity_km_per_mol": 8479, "total_intensity_km_per_mol": 26442, "highest_polar_longitudinal_frequency_cm-1": 1352, "lines": [{"frequency_cm-1": 81, "symmetry": "Eu (⊥ c)", "relative_intensity": 0, "raman_active": false, "kinetic_energy": "Bi 49%, Sr 35%"}, {"frequency_cm-1": 82, "symmetry": "Au (∥ c)", "relative_intensity": 0, "raman_active": false, "kinetic_energy": "Sr 73%, O 25%"}, {"frequency_cm-1": 84, "symmetry": "Ag", "relative_intensity": null, "raman_active": true, "kinetic_energy": "Sr 75%, O 23%"}, {"frequency_cm-1": 96, "symmetry": "Au (∥ c)", "relative_intensity": 0, "raman_active": false, "kinetic_energy": "Bi 52%, Sr 36%"}, {"frequency_cm-1": 100, "symmetry": "Eg", "relative_intensity": null, "raman_active": true, "kinetic_energy": "Sr 94%"}, {"frequency_cm-1": 103, "symmetry": "Ag", "relative_intensity": null, "raman_active": true, "kinetic_energy": "Sr 76%, O 22%"}, {"frequency_cm-1": 107, "symmetry": "Eu (⊥ c)", "relative_intensity": 1, "raman_active": false, "kinetic_energy": "Sr 83%"}, {"frequency_cm-1": 132, "symmetry": "Eg", "relative_intensity": null, "raman_active": true, "kinetic_energy": "Sr 93%"}, {"frequency_cm-1": 135, "symmetry": "Eu (⊥ c)", "relative_intensity": 5, "raman_active": false, "kinetic_energy": "Sr 49%, O 30%"}, {"frequency_cm-1": 136, "symmetry": "Au (∥ c)", "relative_intensity": 7, "raman_active": false, "kinetic_energy": "O 46%, Sr 29%, Bi 19%"}, {"frequency_cm-1": 143, "symmetry": "Ag", "relative_intensity": null, "raman_active": true, "kinetic_energy": "Sr 84%"}, {"frequency_cm-1": 151, "symmetry": "Ag", "relative_intensity": null, "raman_active": true, "kinetic_energy": "O 59%, Sr 34%"}, {"frequency_cm-1": 156, "symmetry": "Au (∥ c)", "relative_intensity": 2, "raman_active": false, "kinetic_energy": "Sr 62%, Fe 20%"}, {"frequency_cm-1": 160, "symmetry": "Eu (⊥ c)", "relative_intensity": 9, "raman_active": false, "kinetic_energy": "O 57%, Sr 29%"}, {"frequency_cm-1": 167, "symmetry": "Eg", "relative_intensity": null, "raman_active": true, "kinetic_energy": "Sr 87%"}, {"frequency_cm-1": 182, "symmetry": "Eu (⊥ c)", "relative_intensity": 7, "raman_active": false, "kinetic_energy": "O 73%"}, {"frequency_cm-1": 186, "symmetry": "Eg", "relative_intensity": null, "raman_active": true, "kinetic_energy": "O 85%", "motion": "shifts BO₃ groups"}, {"frequency_cm-1": 197, "symmetry": "Ag", "relative_intensity": null, "raman_active": true, "kinetic_energy": "O 80%, Sr 15%"}, {"frequency_cm-1": 199, "symmetry": "Au (∥ c)", "relative_intensity": 2, "raman_active": false, "kinetic_energy": "O 50%, Sr 24%, Fe 21%"}, {"frequency_cm-1": 202, "symmetry": "Eu (⊥ c)", "relative_intensity": 6, "raman_active": false, "kinetic_energy": "O 63%, Sr 26%"}, {"frequency_cm-1": 204, "symmetry": "Eg", "relative_intensity": null, "raman_active": true, "kinetic_energy": "O 86%", "motion": "turns BO₃ groups"}, {"frequency_cm-1": 208, "symmetry": "Au (∥ c)", "relative_intensity": 10, "raman_active": false, "kinetic_energy": "O 73%", "motion": "shifts BO₃ groups"}, {"frequency_cm-1": 225, "symmetry": "Eu (⊥ c)", "relative_intensity": 8, "raman_active": false, "kinetic_energy": "O 73%, Sr 18%"}, {"frequency_cm-1": 225, "symmetry": "Eg", "relative_intensity": null, "raman_active": true, "kinetic_energy": "O 87%", "motion": "turns BO₃ groups"}, {"frequency_cm-1": 233, "symmetry": "Ag", "relative_intensity": null, "raman_active": true, "kinetic_energy": "O 86%"}, {"frequency_cm-1": 239, "symmetry": "Au (∥ c)", "relative_intensity": 2, "raman_active": false, "kinetic_energy": "O 82%", "motion": "turns BO₃ groups"}, {"frequency_cm-1": 244, "symmetry": "Eu (⊥ c)", "relative_intensity": 9, "raman_active": false, "kinetic_energy": "O 85%", "motion": "turns BO₃ groups"}, {"frequency_cm-1": 258, "symmetry": "Eg", "relative_intensity": null, "raman_active": true, "kinetic_energy": "O 83%", "motion": "shifts BO₃ groups"}, {"frequency_cm-1": 270, "symmetry": "Au (∥ c)", "relative_intensity": 6, "raman_active": false, "kinetic_energy": "O 74%, Fe 20%"}, {"frequency_cm-1": 270, "symmetry": "Ag", "relative_intensity": null, "raman_active": true, "kinetic_energy": "O 80%", "motion": "shifts BO₃ groups"}, {"frequency_cm-1": 286, "symmetry": "Au (∥ c)", "relative_intensity": 4, "raman_active": false, "kinetic_energy": "O 61%, Fe 23%"}, {"frequency_cm-1": 287, "symmetry": "Eg", "relative_intensity": null, "raman_active": true, "kinetic_energy": "O 88%", "motion": "shifts BO₃ groups"}, {"frequency_cm-1": 296, "symmetry": "Eu (⊥ c)", "relative_intensity": 3, "raman_active": false, "kinetic_energy": "O 69%, Fe 16%", "motion": "shifts BO₃ groups"}, {"frequency_cm-1": 311, "symmetry": "Au (∥ c)", "relative_intensity": 5, "raman_active": false, "kinetic_energy": "O 90%", "motion": "turns BO₃ groups"}, {"frequency_cm-1": 328, "symmetry": "Eu (⊥ c)", "relative_intensity": 10, "raman_active": false, "kinetic_energy": "O 56%, Fe 38%", "motion": "stretches Fe–O"}, {"frequency_cm-1": 332, "symmetry": "Eg", "relative_intensity": null, "raman_active": true, "kinetic_energy": "O 93%", "motion": "turns BO₃ groups"}, {"frequency_cm-1": 333, "symmetry": "Ag", "relative_intensity": null, "raman_active": true, "kinetic_energy": "O 87%", "motion": "shifts BO₃ groups"}, {"frequency_cm-1": 410, "symmetry": "Ag", "relative_intensity": null, "raman_active": true, "kinetic_energy": "O 90%", "motion": "turns BO₃ groups"}, {"frequency_cm-1": 573, "symmetry": "Eg", "relative_intensity": null, "raman_active": true, "kinetic_energy": "O 91%", "motion": "bends BO₃ groups"}, {"frequency_cm-1": 573, "symmetry": "Eu (⊥ c)", "relative_intensity": 2, "raman_active": false, "kinetic_energy": "O 92%", "motion": "bends BO₃ groups"}, {"frequency_cm-1": 576, "symmetry": "Au (∥ c)", "relative_intensity": 0, "raman_active": false, "kinetic_energy": "O 92%", "motion": "bends BO₃ groups"}, {"frequency_cm-1": 577, "symmetry": "Ag", "relative_intensity": null, "raman_active": true, "kinetic_energy": "O 92%", "motion": "bends BO₃ groups"}, {"frequency_cm-1": 590, "symmetry": "Au (∥ c)", "relative_intensity": 0, "raman_active": false, "kinetic_energy": "O 90%", "motion": "bends BO₃ groups"}, {"frequency_cm-1": 597, "symmetry": "Eg", "relative_intensity": null, "raman_active": true, "kinetic_energy": "O 90%", "motion": "bends BO₃ groups"}, {"frequency_cm-1": 605, "symmetry": "Ag", "relative_intensity": null, "raman_active": true, "kinetic_energy": "O 86%", "motion": "bends BO₃ groups"}, {"frequency_cm-1": 608, "symmetry": "Eu (⊥ c)", "relative_intensity": 0, "raman_active": false, "kinetic_energy": "O 90%", "motion": "bends BO₃ groups"}, {"frequency_cm-1": 743, "symmetry": "Eu (⊥ c)", "relative_intensity": 13, "raman_active": false, "kinetic_energy": "B 80%, O 19%", "motion": "bends BO₃ groups"}, {"frequency_cm-1": 748, "symmetry": "Au (∥ c)", "relative_intensity": 1, "raman_active": false, "kinetic_energy": "B 80%, O 20%", "motion": "bends BO₃ groups"}, {"frequency_cm-1": 760, "symmetry": "Eg", "relative_intensity": null, "raman_active": true, "kinetic_energy": "B 78%, O 22%", "motion": "bends BO₃ groups"}, {"frequency_cm-1": 763, "symmetry": "Ag", "relative_intensity": null, "raman_active": true, "kinetic_energy": "B 76%, O 24%", "motion": "bends BO₃ groups"}, {"frequency_cm-1": 920, "symmetry": "Au (∥ c)", "relative_intensity": 0, "raman_active": false, "kinetic_energy": "O 98%", "motion": "stretches B–O symmetrically"}, {"frequency_cm-1": 925, "symmetry": "Eg", "relative_intensity": null, "raman_active": true, "kinetic_energy": "O 99%", "motion": "stretches B–O symmetrically"}, {"frequency_cm-1": 929, "symmetry": "Eu (⊥ c)", "relative_intensity": 1, "raman_active": false, "kinetic_energy": "O 98%", "motion": "stretches B–O symmetrically"}, {"frequency_cm-1": 938, "symmetry": "Ag", "relative_intensity": null, "raman_active": true, "kinetic_energy": "O 99%", "motion": "stretches B–O symmetrically"}, {"frequency_cm-1": 1175, "symmetry": "Au (∥ c)", "relative_intensity": 100, "raman_active": false, "kinetic_energy": "B 77%, O 23%", "motion": "stretches B–O antisymmetrically"}, {"frequency_cm-1": 1187, "symmetry": "Eg", "relative_intensity": null, "raman_active": true, "kinetic_energy": "B 75%, O 25%", "motion": "stretches B–O antisymmetrically"}, {"frequency_cm-1": 1196, "symmetry": "Eu (⊥ c)", "relative_intensity": 20, "raman_active": false, "kinetic_energy": "B 74%, O 25%", "motion": "stretches B–O antisymmetrically"}, {"frequency_cm-1": 1279, "symmetry": "Ag", "relative_intensity": null, "raman_active": true, "kinetic_energy": "B 72%, O 28%", "motion": "stretches B–O antisymmetrically"}, {"frequency_cm-1": 1297, "symmetry": "Eu (⊥ c)", "relative_intensity": 72, "raman_active": false, "kinetic_energy": "B 73%, O 27%", "motion": "stretches B–O antisymmetrically"}, {"frequency_cm-1": 1300, "symmetry": "Eg", "relative_intensity": null, "raman_active": true, "kinetic_energy": "B 72%, O 27%", "motion": "stretches B–O antisymmetrically"}, {"frequency_cm-1": 1309, "symmetry": "Au (∥ c)", "relative_intensity": 5, "raman_active": false, "kinetic_energy": "B 73%, O 27%", "motion": "stretches B–O antisymmetrically"}, {"frequency_cm-1": 1322, "symmetry": "Ag", "relative_intensity": null, "raman_active": true, "kinetic_energy": "B 71%, O 29%", "motion": "stretches B–O antisymmetrically"}]}, "ground_state": {"method": "r²SCAN+U", "program": "dft", "energy_above_hull_meV_per_atom": 0, "magnetic_order": "ferromagnetic", "kind_of_order_is_decided_in_this_method": false}, "notes_on_the_results": {"notes": ["The Born charges, as means over directions and each element's atoms, are 2.55 for Sr, 4.26 for Bi, 3.59 for Fe, 2.10 for B and −1.99 for O. A line's dipole needn't follow from the mean Born charges, since their principal values run from 0.43 to 3.12 for B and from −3.10 to −1.29 for O.", "The remaining notes are on the crystal's structure and ground state.", "The magnetic order is undecided, since the lowest states are too close to rank with confidence. The spins lie 7.7 Å or more apart and hardly couple, so they would be paramagnetic at all but the lowest temperatures."]}, "run_times": {"this_property": ["r²SCAN+U finite-difference Γ-point phonons with their ground state (32 atoms, 54 k-points, spin-polarised): 26 min on 16 vCPUs (AMD EPYC).", "r²SCAN+U single point with Berry-phase polarisation, 33 runs (32 atoms, 4×4×4 k-mesh, spin-polarised): 64 s to 4.8 min each on 16 vCPUs, summing to 99 min.", "HSE06 single point (32 atoms, 3×3×3 k-mesh, spin-polarised): 61 s on 16 vCPUs (AMD EPYC).", "HSE06 DFPT permittivity and Born charges with their ground state (32 atoms, 3×3×3 k-mesh, spin-polarised): 22 min on 32 vCPUs (AMD EPYC).", "Together these used 45 vCPU-hours."]}}